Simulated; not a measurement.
{"formula": "LiAg2PS4", "space_group": "I-42m", "property": "doping limits", "method": {"name": "r²SCAN supercells of the charged native defects, at one k-point, corrected for their size, and set against HSE06's band edges", "program": "VASP 6.6.1, with our DFT code for the band edges and the permittivity, and pydefect 0.10.1 for the correction", "known_error": "Where two crystals' limits differed by 0.75 eV or more, the one with the lower value had reached the higher measured carrier density in 26 of 26 p-type pairs, mostly against three oxides, and 36 of 47 n-type ones, and in wide gaps the limits can be too hopeful by 0.7 eV or more."}, "notes": ["The limits are from vacancies of Li, Ag, P and S; the vacancy of a whole PS₄ ion; interstitial Li, Ag, P and S; the antisites S on Li, S on Ag, S on P, Li on S, Ag on S, P on Li, P on Ag, Li on P and P on S. Net charges are in brackets, with any spin. With its electrons paired, each is taken at its usual charges, or, if it has none, at growing charges of both signs, up to one that is too great for it, and beyond 4 only as far as its ions' full charges lead. Unpaired electrons are tried where one of those states has a level for them. A listed state needn't be the defect's stable one anywhere in the gap, and at a high charge may include carriers that the host traps beside it. No molecular ion was calculated as an interstitial. The supercell has 48 atoms, and its images lie 10.4 Å apart. There, at one mean-value k-point, away from Γ, VASP relaxed 70 defect structures with PBEsol, and then, with r²SCAN, each defect's best at each charge that it held. A relaxation stops, often at its first step in the second functional, once it is predicted to gain under 4 meV more in the first or 8 meV in the second, and that gain is counted. One that runs out of steps may have up to 50 meV left. The size correction (after Kumagai and Oba) uses a static permittivity of 8.2 to 8.6 by axis.", "A limit is the Fermi level at which the first of these native defects costs nothing, and says nothing of whether a dopant dissolves or is shallow.", "The remaining notes are on the crystal's structure and ground state.", "r²SCAN puts Cu's and Ag's filled d levels too high, so such a compound's gap is typically 0.6 to 1.1 eV too narrow, and can close."], "values": {"host_band_gap_eV": 2.76, "p_type_limit_above_valence_band_eV": -0.41, "n_type_limit_below_conduction_band_eV": 1.49, "growth_for_these_limits": "the best for each doping", "are_only_lower_bounds": true}, "structure": {"cell": {"a": 5.605, "c": 10.832}, "sites": [["Li", "2a", 0, 0, 0], ["Ag", "4d", 0, 0.5, 0.25], ["P", "2b", 0, 0, 0.5], ["S", "8i", 0.2147, 0.2147, 0.393]], "relaxed_in": "r²SCAN", "starting_structure": "a calculated one from the Open Quantum Materials Database"}, "ground_state": {"method": "r²SCAN", "program": "our DFT code", "energy_above_hull_meV_per_atom": 22, "magnetic_order": "none"}, "notes_on_the_results": {"notes": ["Aligned by the mean electrostatic potential, HSE06's valence-band top lies 0.50 eV below r²SCAN's, and its conduction-band bottom 0.26 eV above r²SCAN's, whose gap is 2.01 eV with the supercell's settings. The chemical potentials are bounded by the crystal's competing phases, calculated in our DFT code with r²SCAN at 0 K. Any lower form of its own formula is ignored. These energies put the crystal 22 meV per atom above its competing phases of other formulas, which is within the functional's error, so it is taken as level with them, which narrows the chemical potentials' range or fixes them.", "p-type limit: −0.41 eV, counted from the valence-band top into the gap, and so inside the band. Only with the Fermi level there would the S vacancy (2+), interstitial Li (+) and S on Li (+) cost nothing. In a gap this wide, the error in that edge leaves it open whether p-type doping is hindered. This is with chemical potentials, counted from the elements at 0 K, of −2.49 eV for Li, −0.29 eV for Ag, −1.25 eV for P and 0.00 eV for S, in equilibrium with solid Ag₃PS₄ from the Materials Project and solid Li₂AgPS₄ (structure by analogy).", "In that growth, with the Fermi level at the valence-band top, the formation energies, in the order in which the donors would pin it, are 0.83 eV for the S vacancy (2+), 0.41 eV for interstitial Li (+), 0.41 eV for S on Li (+), 0.55 eV for interstitial Ag (+), 1.72 eV for the PS₄ vacancy (3+), 1.86 eV for Li on S (3+), 0.67 eV for S on Ag (+), 2.21 eV for interstitial P (3+), 1.57 eV for Li on S (2+, spin 1/2), 1.65 eV for P on Li (2+), 1.92 eV for P on Ag (2+), 2.22 eV for interstitial P (2+, spin 1/2), 1.11 eV for the S vacancy (+, spin 1/2), 1.33 eV for S on P (+), 1.47 eV for Ag on S (+), 1.64 eV for Li on S (+), 1.97 eV for P on Li (+, spin 1/2) and 2.22 eV for P on Ag (+, spin 1/2). Where a defect costs more at a greater charge, by these energies it never takes that charge with the Fermi level in the gap. Around the S vacancy (2+), its nearest P (at first 2.06 Å away) moves about 0.65 Å outwards.", "n-type limit: 1.49 eV, counted from the conduction-band bottom into the gap. With the Fermi level there, the Li vacancy (−) costs nothing. This is with chemical potentials, counted from the elements at 0 K, of −2.29 eV for Li, −0.08 eV for Ag, −0.70 eV for P and −0.29 eV for S, in equilibrium with solid Ag₃PS₄ from the Materials Project, solid Li₂AgPS₄ (structure by analogy), solid Ag₇PS₆ from the Materials Project and solid Li₄P₂S₆. The limit depends on how stable solid Li₂AgPS₄ really is, for which only a predicted structure was used.", "In that growth, with the Fermi level at the conduction-band bottom, the formation energies, in the order in which the acceptors would pin it, are −1.49 eV for the Li vacancy (−), −1.46 eV for the Ag vacancy (−), −0.10 eV for S on Li (−), 0.10 eV for Li on P (4−), 0.24 eV for Li on P (3−, spin 1/2), 0.53 eV for the S vacancy (2−), 1.49 eV for the P vacancy (4−, spin 1/2), 1.89 eV for the P vacancy (5−), 0.57 eV for P on S (−), 0.76 eV for the S vacancy (−, spin 1/2), 1.90 eV for Li on S (2−, spin 1/2), 1.31 eV for interstitial S (−, spin 1/2) and 2.22 eV for Li on S (−). Where a defect costs more at a greater charge, by these energies it never takes that charge with the Fermi level in the gap. For interstitial S (2−), interstitial S (3−), S on Li (3−), Li on S (3−), Ag on S (−) and Ag on S (3−) there is only a rough estimate from PBEsol, by which each would pin the Fermi level later. Around the Li vacancy (−), its 4 nearest S (at first 2.54 Å away) move about 0.05 Å inwards.", "HSE06 often falls short in a gap this wide. DD-RSH-CAM, a hybrid whose exact exchange follows the crystal's screening in r²SCAN, puts the band edges 3.4 eV apart, by our DFT code and without spin–orbit coupling. With its edges in place of HSE06's, the same defects would give a p-type limit of −0.02 eV and an n-type limit of 1.72 eV. In our tests on four oxides and nitrides, published n-type limits lay within about 0.2 eV of DD-RSH-CAM's, and three p-type ones between the two hybrids'.", "Interstitial P (5+), interstitial P (4+), S on Li (3+), S on Li (2+), S on Ag (3+), S on Ag (2+), Ag on S (3+), Ag on S (2+), P on Li (4+), P on Li (3+), P on Ag (4+) and P on Ag (3+) are left out, since each doesn't hold that charge here, and takes electrons from the valence band or from distant atoms. Whether a defect holds a charge was tested only in PBEsol or r²SCAN, so a state that is left out might be held with the Fermi level between r²SCAN's band edge and HSE06's. The p-type limit lies beyond r²SCAN's own band edge, so such a state could pin the Fermi level sooner. Ag on Li wasn't calculated, being neutral at the ions' usual charges. But such an added ion may take another charge, so a limit may be too hopeful."]}, "run_times": {"this_property": ["Our DFT code, r²SCAN single point (8 atoms, 75 k-points): 4 s on 4 vCPUs (AMD EPYC).", "Our DFT code, HSE06 single point with band energies (8 atoms, 75 k-points, bands at 3 k-points): 31 s on 16 vCPUs (AMD EPYC).", "Our DFT code, r²SCAN single point with band energies (8 atoms, 5×5×5 k-mesh, bands at 4 k-points): 5 s on 4 vCPUs (AMD EPYC).", "Our DFT code, r²SCAN DFPT Γ-point phonons, permittivity and Born charges with their ground state (8 atoms, 5×5×5 k-mesh, further k-points of its own for the field's response): 17 s on 16 vCPUs (AMD EPYC).", "pydefect, finite-size charge corrections, 104 runs: 2 to 3 s each on 4 vCPUs (AMD EPYC), summing to 4.1 min.", "Our DFT code, r²SCAN DFPT permittivity and Born charges with their ground state (8 atoms, 5×5×5 k-mesh, further k-points of its own for the field's response): 13 s on 16 vCPUs (Intel Xeon).", "Our DFT code, RPA@r²SCAN dielectric matrix at one q-point with its ground state (8 atoms, 4 k-points, 710 empty bands, 150 eV screening cutoff): 8 s on 16 vCPUs (Intel Xeon).", "Our DFT code, DD-RSH-CAM single point (8 atoms, 75 k-points): 25 s on 16 vCPUs (Intel Xeon).", "Our DFT code, DD-RSH-CAM's screened stand-in single point with band energies (8 atoms, 75 k-points, bands at 3 k-points): 30 s on 16 vCPUs (AMD EPYC).", "Its runs, timed or not, include those on the perfect crystal, and any on an element, but not those behind its hull of competing phases."]}}